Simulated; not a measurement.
{"formula": "Nb3TeI7", "space_group": "P3m1", "property": "large polarons", "method": {"name": "r²SCAN+rVV10, by Fröhlich's model and Feynman's solution of it, from the band masses, the Born charges and the vibrations at Γ, with the response to a field in r²SCAN", "program": "dft", "known_error": "In our tests on six simple semiconductors and halides, the electrons' coupling lay within 20% of the value that follows from measurements in five (listed by Devreese, arXiv:cond-mat/0004497) and was half of it in CuCl (whose measured phonon we took from memory), and holes, edges of d or f bands and compounds of Pb, Bi or Po weren't tested."}, "notes": ["Spin–orbit coupling is left out. Where an edge is made of the levels of Te or I, other than s levels, it can change that carrier's mass severalfold, and the other values change with the mass.", "Masses are in electron masses, at the polar phonons' energy from each band edge, and α is the Fröhlich coupling. The model leaves out short-range forces, which can trap a carrier whatever its α."], "caution": "Some of these results are doubtful; see the notes after them.", "structure": {"cell": {"a": 7.67, "c": 6.949}, "sites": [["Nb", "3d", 0.132, 0.868, 0], ["Te", "1a", 0, 0, 0.2971], ["I", "1b", "1/3", "2/3", 0.7865], ["I", "3d", 0.5012, 0.4988, 0.2229], ["I", "3d", 0.8309, 0.1691, 0.7363]], "relaxed_in": "r²SCAN+rVV10", "starting_structure": "a calculated one from the Materials Project"}, "values": {"electron_frohlich_coupling": 0.447, "electron_polaron_binding_meV": 7.7, "electron_polaron_mass_m_e": 1.0, "hole_frohlich_coupling": 0.735, "hole_polaron_binding_meV": 13, "hole_polaron_mass_m_e": 3.6, "mean_longitudinal_polar_phonon_meV": 17}, "ground_state": {"method": "r²SCAN+rVV10", "program": "dft", "energy_above_hull_meV_per_atom": 0, "magnetic_order": "none"}, "notes_on_the_results": {"notes": ["ε∞ is 8.49 and ε₀ is 9.84, and 1/ε∞ − 1/ε₀, as a mean over directions, is 0.0153. The longitudinal polar modes that screen most lie between 7 and 23 meV. One mean stands for them only roughly.", "Electrons, at Γ: the conductivity mass is 0.96, and α uses ⟨√m⟩² = 0.97. Summed over the polar modes, α is 0.45, and with a mean phonon of 17 meV the length √(ħ/2mω) is 15.1 Å. The polaron is bound by 7.7 meV, and its mass is 1.0.", "Holes, at Γ: the conductivity mass is 3.2, and α uses ⟨√m⟩² = 2.7, over 2 bands. Summed over the polar modes, α is 0.73, and with a mean phonon of 17 meV the length √(ħ/2mω) is 9.1 Å. The polaron is bound by 12.8 meV, and its mass is 3.6. By direction and band, the masses run from about 1.6 to 6.8 or more, so one mass stands for them only roughly. At 0.47 Å⁻¹ from this edge the band is still within 0.04 eV of it, where even the heaviest fitted mass would put it 0.13 eV away. So the band is flatter along that way than the model takes it to be, or has another valley there, and these carriers' values are rough.", "Each band within 0.12 eV of an edge is calculated out to 0.4 Å⁻¹ from it, and interpolated smoothly between the calculated directions. The conductivity mass is from the carriers' mean squared speed in those bands, by Boltzmann's weights. Their kT is set to two fifths of the phonons' energy, so that a parabolic band's current would be carried at that energy.", "For the coupling and the range of masses, a band is taken as a parabola in each direction, which understates α and the polaron's mass where it flattens further out. Where it doesn't reach the phonons' energy, the parabola is fitted where it comes nearest to that, and is rough. In the coupling, a split-off band counts by its Boltzmann factor at 300 K, or is left out if it's over 0.04 eV away and flat in some direction. A polaron's mass is the conductivity mass times the factor that Feynman's whole solution gives for the ellipsoid that best fits its band.", "With so narrow a calculated gap, ε∞ and a light band's mass can be far off, and the polarons' values with them.", "The remaining notes are on the crystal's structure and ground state.", "At its size, the gap in r²SCAN+rVV10 is typically 20 to 40% too narrow, by our tests, and can be under half the real one."]}, "run_times": {"this_property": ["r²SCAN+rVV10 finite-difference Γ-point phonons with their ground state (11 atoms, 150 k-points): 4.2 min on 16 vCPUs (AMD EPYC).", "r²SCAN DFPT permittivity and Born charges with their ground state (11 atoms, 150 k-points, further k-points of its own for the field's response): 5 s on one H100 GPU.", "r²SCAN+rVV10 single point with band energies (11 atoms, 80 k-points, bands at 56 k-points): 26 s on 16 vCPUs (Intel Xeon).", "r²SCAN+rVV10 single point with band energies, 5 runs (11 atoms, 80 k-points): from 22 s (bands at 1 k-point) to 31 s (bands at 12 k-points) on 4 vCPUs (Intel Xeon), summing to 2.4 min.", "r²SCAN+rVV10 single point with band energies, 6 runs (11 atoms, 80 k-points, bands at 12 k-points): 21 to 57 s each on 4 vCPUs (Intel Xeon), summing to 4.1 min.", "Together these used 1.7 vCPU-hours and 5 s of an H100."]}}